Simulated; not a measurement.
{"formula": "C2H2Cu3I2N3", "space_group": "P2/c", "property": "band gap", "method": {"name": "HSE06, without phonons or spin–orbit coupling, but for the values that name the coupling", "program": "dft", "known_error": "In our tests on 80 compounds of Cu or Ag, HSE06 missed the measured gap by 0.35 eV on average, and was usually too narrow."}, "notes": ["The change that spin–orbit coupling makes to the gap is from HSE06 made self-consistent with it.", "Coordinates of k are in the reciprocal axes of the conventional cell.", "The remaining notes are on the crystal's structure and ground state.", "r²SCAN binds monovalent Cu in halides too weakly against divalent Cu and the metal, by 0.3 to 0.5 eV for each Cu atom in our tests against measurement. So it makes the real CuCl, CuBr and CuI unstable, and halides with less Cu too stable."], "values": {"band_gap_eV": 3.63, "gap_type": "indirect, but nearly direct", "valence_top_at": "Γ", "conduction_bottom_at": "zone-boundary point k = (0.5, 0.5, −0.5)", "least_direct_gap_eV": 3.65, "least_direct_gap_at": "Γ", "band_gap_with_spin_orbit_eV": 3.5, "gap_type_with_spin_orbit": "indirect", "least_direct_gap_with_spin_orbit_eV": 3.57}, "structure": {"cell": {"a": 9.531, "b": 4.024, "c": 21.375, "beta": 106.56}, "sites": [["Cu", "2a", 0, 0, 0], ["Cu", "2e", 0, 0.4791, 0.25], ["Cu", "4g", 0.3646, 0.3489, 0.3289], ["Cu", "4g", 0.4605, 0.1555, 0.663], ["C", "4g", 0.0156, 0.3242, 0.1204], ["C", "4g", 0.2038, 0.1854, 0.4274], ["N", "4g", 0.0632, 0.405, 0.3399], ["N", "4g", 0.0676, 0.184, 0.4351], ["N", "4g", 0.2051, 0.3166, 0.371], ["H", "4g", 0.1319, 0.3646, 0.1312], ["H", "4g", 0.3003, 0.0914, 0.4627], ["I", "4g", 0.2883, 0.1591, 0.7438], ["I", "4g", 0.386, 0.3416, 0.0819]], "relaxed_in": "r²SCAN+rVV10", "starting_structure": "a measured one from the Crystallography Open Database"}, "ground_state": {"method": "r²SCAN+rVV10", "program": "dft", "energy_above_hull_meV_per_atom": 155, "band_gap_eV": 2.57, "band_gap_with_spin_orbit_eV": 2.49, "magnetic_order": "none"}, "run_times": {"this_property": ["HSE06 single point with band energies, 2 runs (48 atoms): 45 s (8 k-points, bands at 1 k-point) and 98 s (18 k-points, bands at 7 k-points) on 32 vCPUs (Intel Xeon).", "HSE06+SOC single point with band energies (48 atoms, 8 k-points, bands at 1 k-point): 5.2 min on 32 vCPUs (Intel Xeon).", "Together these used 4.1 vCPU-hours."]}}